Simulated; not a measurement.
{"formula": "NiCr2O4", "space_group": "Ima2", "property": "the elastic constants, and the bulk, shear and Young's moduli", "method": {"name": "small strains, starting from the crystal as relaxed in PBE+U (U = 6.2 eV on Ni and 2.8 eV on Cr)", "program": "our DFT code", "run_in": "PBE+U", "as_run": ["Our DFT code strained the relaxed crystal, in PBE+U."], "by_quantity": ["elastic constant C₁₁, elastic constant C₁₂, elastic constant C₁₃, elastic constant C₃₃, elastic constant C₄₄, elastic constant C₆₆: PBE+U; in the listed cell's axes, as a mean over any domains of the calculated Imma structure"], "in_general": "The cell is strained slightly along each independent direction, its atoms are relaxed, and the elastic constants are read from the stresses, in the ground state's own method and magnetic order. The moduli are Hill's means for a dense polycrystal at 0 K. They say how a perfect crystal gives at first, and nothing of when it yields or breaks. Our DFT code, VASP or ABINIT gives the forces and stresses, and our own scripts fit the constants to them. Outside our DFT code they also relax the atoms, and they correct VASP's stress for its cutoff."}, "notes": ["Our DFT code strained the relaxed crystal, in PBE+U."], "values": {"bulk_modulus_in_GPa": 170, "shear_modulus_in_GPa": 59, "Young's_modulus_in_GPa": 158}, "structure": {"cell": {"a": 6.119, "b": 8.305, "c": 5.91}, "sites": [["Ni", "4b", 0.25, 0.1313, 0], ["Cr", "4a", 0, 0, 0.4996], ["Cr", "4b", 0.25, 0.7486, 0.2454], ["O", "4b", 0.25, 0.5061, 0.2236], ["O", "4b", 0.25, 0.5096, 0.7745], ["O", "8c", 0.0294, 0.7415, 0.9963]], "relaxed_in": "PBE+U (U = 6.2 eV on Ni and 2.8 eV on Cr)", "starting_structure": "a measured one from the Crystallography Open Database"}, "notes_on_the_results": {"notes": ["Elastic constants in GPa (atoms relaxed under strains of about 1%, x along a and y in the plane of a and b): C₁₁ = 309, C₁₂ = 145, C₁₃ = 114, C₂₂ = 210, C₂₃ = 123, C₃₃ = 269, C₄₄ = 79.1, C₅₅ = 44.4, C₆₆ = 46.8.", "A polycrystal, by Hill's mean: bulk modulus 170 GPa, shear modulus 58.6 GPa, Young's modulus 158 GPa, Poisson's ratio 0.35."]}, "run_times": {"this_calculation": ["Our DFT code, PBE+U relaxation in a fixed cell for the elastic constants, 7 runs (28 atoms, 72 k-points, spin-polarised): from 25 s (1 step) to 2.3 min (5 steps) on 16 vCPUs, summing to 11 min."]}}